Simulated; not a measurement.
{"series": "Wet etching of Sn(OH)₂F–OSn(OH)₃, with 3 further water molecules", "what_changes": "the etchant", "about": "These values are gathered from the members' own records, and the series may have further members that aren't given here. A pair of members is compared in the methods that have both. The methods disagree on it if two put it in opposite orders, each by more than any stated margin, and it's otherwise too close to tell if one is within that margin. Signs are counted likewise. A percentage is null where the mean size is within the margin. Agreement between methods doesn't show that they're right.", "quantities": [{"quantity": "the free-energy barrier at 25 °C, in kJ/mol, as the largest rise from the separate reactants, their complex or an intermediate", "methods_and_checks": ["Each cluster is a free molecule, whose name gives the bond that breaks after a dash, or as atoms 1 and 2 of its SMILES, and one step's rate isn't a film's etch rate. The functionals' values are def2-TZVPD single points by PySCF 2.15.1, in SMD water unless another continuum is named, on B3LYP-D4's structures, which a learned potential proposed, and with B3LYP-D4's vibrations. Any CCSD(T) is Psi4 1.11's DLPNO, with MP2's correction to the basis limit and ωB97M-V's solvation. The separate reactants are the cluster alone, and the etchant with its waters, each at 1 mol/L but for water, which is pure. Every method's barrier is along the path whose top is the lowest found by ωB97M-V, though it may start from a minimum beside that path, and every method's highest free energy is on that same path, which needn't be the lowest by the other methods. These calculations missed their check against measurements. ωB97M-V's barriers are 13 kJ/mol (17%) off on average for molecules in water, and order 49 of 53 clearly different pairs rightly, but its differences are about as far off as the measured ones are large. Against films' etch rates it's 27 kJ/mol (30%) off for Si, Ge and their compounds, and 44 (54%) too low for metals' oxides. It orders only 24 of 35 clear pairs of films rightly, and wrongly makes nitride faster than silica in dilute HF, and Ge slower than Si in H₂O₂.", "A metal starts with at most four neighbours here, fewer than it has in many solids, and so may react far more easily than its film. Its levels include its uptake of water, which is taken to be fast, so they aren't like for like with a nonmetal's. It can take up only the case's own few waters, which it shares with any second metal, so it may still have too few.", {"for": ["OH⁻", "H₃O⁺ (hydrolysis)"], "about": "Water's own path also runs in such a bath, so a barrier above water's doesn't mean that this etchant slows the step."}, {"for": ["HF with H₃O⁺", "HCl"], "about": "The etchant's parts start together, and the cost of bringing them together from a dilute bath is left out."}], "members": [{"member": "water", "note": "Hydrolysis.", "ωB97M-V": 44.4, "PBE0-D3(BJ)": 39.2, "r²SCAN-D4": 44.9, "LC-ωPBE-D3(BJ)": 43.7, "ωB97M-V in C-PCM": 38.8}, {"member": "OH⁻", "note": "Hydrolysis.", "ωB97M-V": 47.5, "PBE0-D3(BJ)": 42.9, "r²SCAN-D4": 48.0, "LC-ωPBE-D3(BJ)": 47.3, "ωB97M-V in C-PCM": 46.7}, {"member": "H₃O⁺ (hydrolysis)", "note": "Hydrolysis.", "ωB97M-V": 50.5, "PBE0-D3(BJ)": 47.5, "r²SCAN-D4": 50.2, "LC-ωPBE-D3(BJ)": 51.7, "ωB97M-V in C-PCM": 52.9}, {"member": "HF", "note": "Binding first.", "ωB97M-V": 54.0, "PBE0-D3(BJ)": 51.0, "r²SCAN-D4": 56.0, "LC-ωPBE-D3(BJ)": 55.7, "ωB97M-V in C-PCM": 56.8}, {"member": "F⁻", "note": "Binding first.", "ωB97M-V": 51.9, "PBE0-D3(BJ)": 50.5, "r²SCAN-D4": 55.6, "LC-ωPBE-D3(BJ)": 54.7, "ωB97M-V in C-PCM": 52.0}, {"member": "HF₂⁻", "note": "Binding first.", "ωB97M-V": 77.5, "r²SCAN-D4": 79.9, "LC-ωPBE-D3(BJ)": 86.2, "ωB97M-V in C-PCM": 76.7}, {"member": "HF with H₃O⁺", "note": "Binding first. Its zero leaves out the coming together of HF and H₃O⁺ from a dilute bath, whose free energy is +21 kJ/mol by ωB97M-V at 1 mol/L, from three waters round each.", "ωB97M-V": 65.6, "PBE0-D3(BJ)": 60.7, "r²SCAN-D4": 62.8, "LC-ωPBE-D3(BJ)": 65.6, "ωB97M-V in C-PCM": 78.1}, {"member": "H₃PO₄", "note": "Binding first. Its record lists a doubt.", "ωB97M-V": 63.6, "PBE0-D3(BJ)": 54.2, "r²SCAN-D4": 61.3, "LC-ωPBE-D3(BJ)": 58.8, "ωB97M-V in C-PCM": 76.6}, {"member": "HCl", "note": "Binding first. Its zero leaves out the coming together of Cl⁻ and H₃O⁺ from a dilute bath, whose free energy is +22 kJ/mol by ωB97M-V at 1 mol/L, from three waters round each.", "ωB97M-V": 49.8, "PBE0-D3(BJ)": 46.2, "r²SCAN-D4": 48.4, "LC-ωPBE-D3(BJ)": 50.3, "ωB97M-V in C-PCM": 51.3}, {"member": "H₂O₂, keeping its O–O bond", "note": "Binding first.", "ωB97M-V": 50.4, "PBE0-D3(BJ)": 44.8, "r²SCAN-D4": 49.2, "LC-ωPBE-D3(BJ)": 48.3, "ωB97M-V in C-PCM": 58.6}]}, {"quantity": "the path's highest free energy above the separate reactants at 25 °C, in kJ/mol", "methods_and_checks": ["Each cluster is a free molecule, whose name gives the bond that breaks after a dash, or as atoms 1 and 2 of its SMILES, and one step's rate isn't a film's etch rate. The functionals' values are def2-TZVPD single points by PySCF 2.15.1, in SMD water unless another continuum is named, on B3LYP-D4's structures, which a learned potential proposed, and with B3LYP-D4's vibrations. Any CCSD(T) is Psi4 1.11's DLPNO, with MP2's correction to the basis limit and ωB97M-V's solvation. The separate reactants are the cluster alone, and the etchant with its waters, each at 1 mol/L but for water, which is pure. Every method's barrier is along the path whose top is the lowest found by ωB97M-V, though it may start from a minimum beside that path, and every method's highest free energy is on that same path, which needn't be the lowest by the other methods. These calculations missed their check against measurements. ωB97M-V's barriers are 13 kJ/mol (17%) off on average for molecules in water, and order 49 of 53 clearly different pairs rightly, but its differences are about as far off as the measured ones are large. Against films' etch rates it's 27 kJ/mol (30%) off for Si, Ge and their compounds, and 44 (54%) too low for metals' oxides. It orders only 24 of 35 clear pairs of films rightly, and wrongly makes nitride faster than silica in dilute HF, and Ge slower than Si in H₂O₂.", "A metal starts with at most four neighbours here, fewer than it has in many solids, and so may react far more easily than its film. Its levels include its uptake of water, which is taken to be fast, so they aren't like for like with a nonmetal's. It can take up only the case's own few waters, which it shares with any second metal, so it may still have too few.", {"for": ["OH⁻", "H₃O⁺ (hydrolysis)"], "about": "Water's own path also runs in such a bath, so a barrier above water's doesn't mean that this etchant slows the step."}, {"for": ["HF with H₃O⁺", "HCl"], "about": "The etchant's parts start together, and the cost of bringing them together from a dilute bath is left out."}], "members": [{"member": "water", "ωB97M-V": -66.4, "PBE0-D3(BJ)": -50.0, "r²SCAN-D4": -75.8, "LC-ωPBE-D3(BJ)": -63.1, "ωB97M-V in C-PCM": -78.8}, {"member": "OH⁻", "ωB97M-V": -131.1, "PBE0-D3(BJ)": -109.4, "r²SCAN-D4": -136.4, "LC-ωPBE-D3(BJ)": -122.4, "ωB97M-V in C-PCM": -153.3}, {"member": "H₃O⁺ (hydrolysis)", "ωB97M-V": -60.4, "PBE0-D3(BJ)": -40.9, "r²SCAN-D4": -66.7, "LC-ωPBE-D3(BJ)": -53.3, "ωB97M-V in C-PCM": -66.6}, {"member": "HF", "ωB97M-V": -69.1, "PBE0-D3(BJ)": -51.3, "r²SCAN-D4": -76.1, "LC-ωPBE-D3(BJ)": -65.9, "ωB97M-V in C-PCM": -75.5}, {"member": "F⁻", "ωB97M-V": -81.4, "PBE0-D3(BJ)": -64.3, "r²SCAN-D4": -93.2, "LC-ωPBE-D3(BJ)": -74.6, "ωB97M-V in C-PCM": -104.4}, {"member": "HF₂⁻", "ωB97M-V": -77.5, "PBE0-D3(BJ)": -56.5, "r²SCAN-D4": -93.2, "LC-ωPBE-D3(BJ)": -71.0, "ωB97M-V in C-PCM": -98.0}, {"member": "HF with H₃O⁺", "ωB97M-V": -96.5, "PBE0-D3(BJ)": -74.1, "r²SCAN-D4": -96.2, "LC-ωPBE-D3(BJ)": -91.0, "ωB97M-V in C-PCM": -99.2}, {"member": "H₃PO₄", "ωB97M-V": -75.2, "PBE0-D3(BJ)": -64.9, "r²SCAN-D4": -87.6, "LC-ωPBE-D3(BJ)": -77.7, "ωB97M-V in C-PCM": -69.9}, {"member": "HCl", "ωB97M-V": -87.2, "PBE0-D3(BJ)": -65.2, "r²SCAN-D4": -88.3, "LC-ωPBE-D3(BJ)": -79.8, "ωB97M-V in C-PCM": -97.4}, {"member": "H₂O₂, keeping its O–O bond", "ωB97M-V": -52.1, "PBE0-D3(BJ)": -38.8, "r²SCAN-D4": -70.0, "LC-ωPBE-D3(BJ)": -49.3, "ωB97M-V in C-PCM": -59.1}], "agreement": {"margin": 4.0, "all methods": {"on_each_member's_sign": {"agree": 10, "disagree": 0}, "on_each_pair's_order": {"agree": 31, "disagree": 6, "too_close_to_tell": 8}}, "PBE0-D3(BJ) against ωB97M-V": {"on_each_member's_sign": {"agree": 10, "disagree": 0}, "on_each_pair's_order": {"agree": 38, "disagree": 0, "too_close_to_tell": 7}, "mean_difference": 18.1, "mean_absolute_difference_as_percent_of_the_mean_size": 22.8, "mean_absolute_difference_in_changes_between_members_as_percent_of_their_mean_size": 18.9}, "r²SCAN-D4 against ωB97M-V": {"on_each_member's_sign": {"agree": 10, "disagree": 0}, "on_each_pair's_order": {"agree": 36, "disagree": 2, "too_close_to_tell": 7}, "mean_difference": -8.66, "mean_absolute_difference_as_percent_of_the_mean_size": 10.9, "mean_absolute_difference_in_changes_between_members_as_percent_of_their_mean_size": 28.9}, "LC-ωPBE-D3(BJ) against ωB97M-V": {"on_each_member's_sign": {"agree": 10, "disagree": 0}, "on_each_pair's_order": {"agree": 39, "disagree": 0, "too_close_to_tell": 6}, "mean_difference": 4.88, "mean_absolute_difference_as_percent_of_the_mean_size": 6.8, "mean_absolute_difference_in_changes_between_members_as_percent_of_their_mean_size": 14.8}, "ωB97M-V in C-PCM against ωB97M-V": {"on_each_member's_sign": {"agree": 10, "disagree": 0}, "on_each_pair's_order": {"agree": 34, "disagree": 4, "too_close_to_tell": 7}, "mean_difference": -10.5, "mean_absolute_difference_as_percent_of_the_mean_size": 14.5, "mean_absolute_difference_in_changes_between_members_as_percent_of_their_mean_size": 43.7}}}, {"quantity": "the free energy of the whole reaction with the neutral reagent, between separate molecules with no explicit water at 25 °C, in kJ/mol", "methods_and_checks": ["Each cluster is a free molecule, whose name gives the bond that breaks after a dash, or as atoms 1 and 2 of its SMILES, and one step's rate isn't a film's etch rate. The functionals' values are def2-TZVPD single points by PySCF 2.15.1, in SMD water unless another continuum is named, on B3LYP-D4's structures, which a learned potential proposed, and with B3LYP-D4's vibrations. Any CCSD(T) is Psi4 1.11's DLPNO, with MP2's correction to the basis limit and ωB97M-V's solvation. The separate reactants are the cluster alone, and the etchant with its waters, each at 1 mol/L but for water, which is pure.", "Against eight measured equilibria, ωB97M-V's net reactions are 28 kJ/mol (109%) too favourable for the four in which HF replaces a borate's OH, and 6 (47%) off on average for the rest.", {"for": ["HF"], "about": "Against the NBS tables (Wagman et al., J. Phys. Chem. Ref. Data 11, Suppl. 2, 1982), ωB97M-V in SMD hydrates a lone HF 14 kJ/mol (43%) too weakly, and a water 4 kJ/mol (16%) too strongly, which by itself makes the side with HF too high."}], "members": [{"member": "water", "ωB97M-V": -7.9, "PBE0-D3(BJ)": -6.8, "r²SCAN-D4": -6.5, "LC-ωPBE-D3(BJ)": -7.5, "CCSD(T)": -3.4, "ωB97M-V in C-PCM": -5.7}, {"member": "HF", "ωB97M-V": -26.4, "PBE0-D3(BJ)": -24.3, "r²SCAN-D4": -27.3, "LC-ωPBE-D3(BJ)": -27.4, "CCSD(T)": -18.9, "ωB97M-V in C-PCM": -19.9}, {"member": "H₃PO₄", "ωB97M-V": -6.0, "PBE0-D3(BJ)": -5.8, "r²SCAN-D4": -4.2, "LC-ωPBE-D3(BJ)": -7.0, "CCSD(T)": -3.0, "ωB97M-V in C-PCM": -3.3}, {"member": "HCl", "ωB97M-V": -59.3, "PBE0-D3(BJ)": -62.9, "r²SCAN-D4": -58.6, "LC-ωPBE-D3(BJ)": -56.6, "CCSD(T)": -53.9, "ωB97M-V in C-PCM": -54.0}, {"member": "H₂O₂, keeping its O–O bond", "ωB97M-V": 17.9, "PBE0-D3(BJ)": 18.0, "r²SCAN-D4": 13.8, "LC-ωPBE-D3(BJ)": 20.2, "CCSD(T)": 22.3, "ωB97M-V in C-PCM": 19.8}], "agreement": {"margin": 4.0, "all methods": {"on_each_member's_sign": {"agree": 3, "disagree": 0, "too_close_to_tell": 2}, "on_each_pair's_order": {"agree": 9, "disagree": 0, "too_close_to_tell": 1}}, "PBE0-D3(BJ) against ωB97M-V": {"on_each_member's_sign": {"agree": 5, "disagree": 0}, "on_each_pair's_order": {"agree": 9, "disagree": 0, "too_close_to_tell": 1}, "mean_difference": -0.02, "mean_absolute_difference_as_percent_of_the_mean_size": 6.0, "mean_absolute_difference_in_changes_between_members_as_percent_of_their_mean_size": 7.1}, "r²SCAN-D4 against ωB97M-V": {"on_each_member's_sign": {"agree": 5, "disagree": 0}, "on_each_pair's_order": {"agree": 9, "disagree": 0, "too_close_to_tell": 1}, "mean_difference": -0.22, "mean_absolute_difference_as_percent_of_the_mean_size": 7.6, "mean_absolute_difference_in_changes_between_members_as_percent_of_their_mean_size": 8.1}, "LC-ωPBE-D3(BJ) against ωB97M-V": {"on_each_member's_sign": {"agree": 5, "disagree": 0}, "on_each_pair's_order": {"agree": 9, "disagree": 0, "too_close_to_tell": 1}, "mean_difference": 0.68, "mean_absolute_difference_as_percent_of_the_mean_size": 6.3, "mean_absolute_difference_in_changes_between_members_as_percent_of_their_mean_size": 6.1}, "CCSD(T) against ωB97M-V": {"on_each_member's_sign": {"agree": 3, "disagree": 0, "too_close_to_tell": 2}, "on_each_pair's_order": {"agree": 9, "disagree": 0, "too_close_to_tell": 1}, "mean_difference": 4.96, "mean_absolute_difference_as_percent_of_the_mean_size": 21.1, "mean_absolute_difference_in_changes_between_members_as_percent_of_their_mean_size": 5.7}, "ωB97M-V in C-PCM against ωB97M-V": {"on_each_member's_sign": {"agree": 4, "disagree": 0, "too_close_to_tell": 1}, "on_each_pair's_order": {"agree": 9, "disagree": 0, "too_close_to_tell": 1}, "mean_difference": 3.72, "mean_absolute_difference_as_percent_of_the_mean_size": 15.8, "mean_absolute_difference_in_changes_between_members_as_percent_of_their_mean_size": 7.0}}}]}